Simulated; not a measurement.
{"formula": "Ni2ZrSn", "space_group": "Fm-3m", "property": "relaxed structure and ground state", "method": {"name": "r²SCAN+D3", "program": "dft", "in_general": "The crystal is relaxed with density functional theory in a plane-wave PAW code, using r²SCAN+D3, with spin. That is r²SCAN, a meta-GGA functional, with the D3(BJ) correction for dispersion forces. DFT starts from a learned potential's guess (PET-MAD or PET-OMat) where that lies near the starting structure, and from the starting structure too where the guess goes far. A few collinear magnetic orders are tried wherever a moment survives, and the relaxation keeps the starting symmetry unless such an order lowers it. All this is at 0 K, for perfectly ordered crystals, without zero-point energy, spin–orbit coupling or a Hubbard U. D3 adds an attraction between pairs of atoms, whose strength goes by their elements and their numbers of neighbours. It is used with Becke–Johnson damping and without its three-body term. D4 has one, but its pair terms differ too, since they depend on charges and have other fitted numbers. In the binding between layers, chains or molecules, that difference outweighed the triples in about half of 38 crystals that we compared. For some elements the pairs' strength can change abruptly with the number of neighbours, which put steps of up to 75 meV per atom in the energies of their measured crystals as we scaled the cells. Such steps turned up with Cr, Mn, Fe, Co, Ni, Ge, Mo, Tc, Ru, Pd, In, Sn, W, Re, Tl and Pb, though seldom with some of them.", "caveats": ["Grey tin, the reference for Sn, really lies about 0.02 eV per atom below white tin, the metal (Mehl et al., arXiv:2010.07168), and r²SCAN makes that 0.13. So a metal's formation energy can be about 0.1 eV too high for each Sn atom, as our fit to measured intermetallics also finds, with a wide scatter. That changes its energy above competing phases only as far as elemental Sn is one of those competing phases."]}, "notes": ["Grey tin, the reference for Sn, really lies about 0.02 eV per atom below white tin, the metal (Mehl et al., arXiv:2010.07168), and r²SCAN makes that 0.13. So a metal's formation energy can be about 0.1 eV too high for each Sn atom, as our fit to measured intermetallics also finds, with a wide scatter. That changes its energy above competing phases only as far as elemental Sn is one of those competing phases.", "The dispersion term of r²SCAN+D3 can change abruptly with an atom's number of neighbours. As we scaled measured crystals' cells, this put steps of up to 15 meV per atom in the energies of some with Ni, and of up to 6 meV per atom in the energies of some with Sn. We didn't check this crystal or its elements' references for such a step. One could make its cell and energy wrong."], "structure": {"cell": {"a": 6.232}, "sites": [["Ni", "8c", 0.25, 0.25, 0.25], ["Zr", "4a", 0, 0, 0], ["Sn", "4b", 0.5, 0.5, 0.5]], "relaxed_in": "r²SCAN+D3", "starting_structure": "a measured one from the Crystallography Open Database", "before_relaxation": {"space_group": "Fm-3m", "cell": {"a": 6.276}, "sites": [["Ni", "8c", 0.25, 0.25, 0.25], ["Zr", "4a", 0, 0, 0], ["Sn", "4b", 0.5, 0.5, 0.5]]}}, "values": {"volume_Å3_per_atom": 15.13, "density_g_per_cm3": 8.98, "formation_energy_eV_per_atom": -0.529, "band_gap_eV": 0.0, "magnetic_order": "none"}, "measured": ["Measured at an unlisted temperature: a = 6.276 Å (Journal of Magnetism and Magnetic Materials 30, 374, 1983; COD 1539558). The relaxed volume is 2.1% smaller."], "notes_on_the_results": {"notes": ["Relaxed Ni₂ZrSn: space group Fm-3m, 4 atoms in the primitive cell, 15.13 Å³ per atom, 8.98 g/cm³", "Neighbours: Ni has 4 Sn at 2.70 Å, 4 Zr at 2.70 Å and 6 Ni at 3.12 Å. Zr has 8 Ni at 2.70 Å and 6 Sn at 3.12 Å. Sn has 8 Ni at 2.70 Å and 6 Zr at 3.12 Å.", "Formation energy: −0.529 eV per atom, from ferromagnetic fcc Ni (space group Fm-3m), ω-Zr (space group P6/mmm; r²SCAN+D3 puts this form 16 meV per atom lower than hcp Zr) and grey Sn (space group Fd-3m).", "Magnetism: no moments. No lower state came from starting with parallel spins.", "Band gap (r²SCAN+D3): none, so it is a metal. The density of states at the Fermi level, averaged over about 0.1 eV, is 0.50 per eV per atom."]}, "run_times": {"this_calculation": ["r²SCAN+D3 single point, 4 runs (4 atoms): from 2 s (8×8×8 k-mesh, light settings) to 3 s (8×8×8 k-mesh, spin-polarised, light settings) on 4 vCPUs (AMD EPYC), summing to 11 s.", "r²SCAN+D3 relaxation, 2 runs (4 atoms): 4 s (9×9×9 k-mesh, 5 steps) and 7 s (15×15×15 k-mesh, 4 steps) on 4 vCPUs (AMD EPYC).", "r²SCAN+D3 single point with band energies (4 atoms, 9×9×9 k-mesh, bands at 132 k-points): 4 s on 4 vCPUs (AMD EPYC).", "s-dftd3, D3 dispersion energies at several volumes (4 atoms): 1 s on 4 vCPUs (Intel Xeon).", "Together these used 1.8 vCPU-minutes."]}}